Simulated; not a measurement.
{"formula": "ScPdSn", "space_group": "P-62c", "property": "Mössbauer parameters", "of": {"nucleus": "119Sn"}, "method": {"name": "r²SCAN", "program": "dft", "known_error": "In our tests its isomer shifts missed 27 measured ones by 0.12 mm/s on average, and its splittings were typically a quarter off, and too large for tin(II)."}, "notes": ["The parameters are for atoms at rest. Velocities are for the γ ray of 23.87 keV. The splitting has the sign of eQVzz, for the excited level's tabulated quadrupole moment Q of −132 mb (Stone, IAEA, INDC(NDS)-0833, 2021).", "The isomer shift is against CaSnO₃ or SnO₂, from the density at the nucleus by a straight line that is fitted to the measured shifts of 27 sites. How well it ranks similar crystals hasn't been tested.", "Spin–orbit coupling is left out, which can move the gradients at and beside Sn. In our tests it moved some heavy elements' by next to nothing, and Bi's in Bi₂Se₃ by over half.", "Where the asymmetry is near 1, the signs and Vzz's axis say little."], "values": {"sites": {"Sn": {"isomer_shift_mm_per_s": 1.69, "quadrupole_splitting_mm_per_s": 1.0, "Vzz_1e21_V_per_m2": -10.9, "asymmetry": 0.82, "Vzz_axis": "at 86° to its shortest bond (to Pd)"}}}, "structure": {"cell": {"a": 7.491, "c": 7.191}, "sites": [["Sc", "6h", 0.0143, 0.4002, 0.25], ["Pd", "2b", 0, 0, 0.25], ["Pd", "4f", "1/3", "2/3", 0.5318], ["Sn", "6g", 0.7249, 0, 0]], "relaxed_in": "r²SCAN", "starting_structure": "a calculated one from the Materials Project"}, "ground_state": {"method": "r²SCAN", "program": "dft", "energy_above_hull_meV_per_atom": 0, "magnetic_order": "none"}, "notes_on_the_results": {"notes": ["By Löwdin's projections, Sn's valence shell holds 1.40 s and 3.12 p electrons, of which the p orbital along the axis of Vzz holds 1.15 electrons, and the two across it 0.98 each on average. These counts move charge from anions to cations, so they compare only between sites with like neighbours, and to about 0.03 electron. In our tests an imbalance of under 0.2 electron followed the gradient poorly. In a few test crystals an s electron was worth about +3.6 mm/s of shift, and a p electron −0.4."]}, "run_times": {"this_property": ["r²SCAN single point with electric field gradients, 2 runs (18 atoms): 13 s (7×7×7 k-mesh) and 29 s (9×9×9 k-mesh) on 16 vCPUs (AMD EPYC).", "r²SCAN single point (18 atoms, 7×7×7 k-mesh): 20 s on 16 vCPUs (AMD EPYC).", "Together these used 17 vCPU-minutes."]}}